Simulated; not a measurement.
{"formula": "Lu3NiGa5", "space_group": "P-62m", "property": "electron–phonon coupling and superconductivity", "method": {"name": "Harmonic phonons and their coupling to the electrons by linear response in r²SCAN, without spin–orbit coupling, and then the isotropic Eliashberg equations, with an assumed μ* of 0.13, the conventional value (arXiv:cond-mat/9604124), which we take at the phonons' root mean square energy", "program": "dft", "known_error": "In our tests on 39 superconductors it gave 0.3 to 5.5 times the measured transition temperature, and typically 1.3 times, on 20 its λ was typically 1.5 times the value inferred from experiment, and a few metals that hardly superconduct, or don't, got transitions of up to 12 K."}, "notes": ["The mesh of phonons stands for a supercell 12 Å wide. The electrons' smearing of 0.4 eV, with which the phonons were calculated, can hide a weak charge-density wave. For the sums over the Fermi surface, the phonons and their coupling were interpolated onto a much denser mesh.", "With an eighth of the points on the mesh for the Fermi surface, λ comes out within 1%. The full mesh's density of states is within 3% of the converged one. The phonons' own mesh wasn't refined. At q = (0, 0, 0.5) and q = (0.5, 0, 0.5) in the reciprocal axes of the cell that is given, where a distortion would double the primitive cell, the phonons are merely interpolated, so an instability there could be missed.", "A transition temperature of zero means that none was found down to 0.1 K."], "structure": {"cell": {"a": 6.722, "c": 4.126}, "sites": [["Lu", "3f", 0.408, 0, 0], ["Ni", "1a", 0, 0, 0], ["Ga", "2d", "1/3", "2/3", 0.5], ["Ga", "3g", 0.764, 0, 0.5]], "relaxed_in": "r²SCAN", "starting_structure": "a calculated one from the Materials Project"}, "values": {"electron_phonon_coupling_lambda": 0.22, "lambda_by_the_element_that_moves": {"Lu": 0.08, "Ni": 0.02, "Ga": 0.12}, "three_lowest_branches_share_of_lambda_percent": 16, "most_strongly_coupled_share_of_the_zone_that_gives_half_of_lambda_percent": 26, "superconducting_temperature_K": 0.0, "superconducting_temperature_at_other_mu_star_K": {"0.10": 0, "0.16": 0}, "superconducting_temperature_anisotropic_K": 0.0, "sommerfeld_coefficient_with_phonon_enhancement_mJ_per_K2_per_mol_of_formula_units": 6.4, "states_of_both_spins_at_fermi_level_per_eV_per_atom": 0.25, "plasma_energy_eV": 3.0, "root_mean_square_fermi_speed_1e6_m_per_s": 0.51, "coupling_weighted_logarithmic_mean_phonon_energy_meV": 16, "coupling_weighted_root_mean_square_phonon_energy_meV": 18, "lambda_times_mean_square_phonon_energy_meV2": 71, "phonon_energy_below_which_half_of_lambda_lies_meV": 17, "highest_phonon_energy_meV": 28}, "ground_state": {"method": "r²SCAN", "program": "dft", "energy_above_hull_meV_per_atom": 0, "magnetic_order": "none"}, "run_times": {"this_property": ["r²SCAN single point, 2 runs (9 atoms): 14 s (96 k-points) and 53 s (768 k-points) on 4 vCPUs (Intel Xeon).", "r²SCAN relaxation (9 atoms, 324 k-points, 4 steps): 43 s on 4 vCPUs (Intel Xeon).", "r²SCAN DFPT electron–phonon coupling with its ground state, Boltzmann resistivity and Eliashberg equations (9 atoms, 324 k-points, 12-point q-mesh, 6,144-point fine k- and q-mesh): 15 min on 60 vCPUs (Intel Xeon).", "Together these used 15 vCPU-hours."]}}